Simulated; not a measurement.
{"material": "VH₂ on InAlAs₂(110)", "family": "metallic compounds on III–V and II–VI semiconductors", "design": {"semiconductor": "InAlAs2", "face": "(110)", "contact": "VH2"}, "name": "VH₂ on InAlAs₂(110)", "semiconductor": "InAlAs2", "semiconductor_face": "(110)", "contact": "VH2", "contact_structure": "relaxed from COD 1538936", "contact_space_group": "Fm-3m", "spin": "none, so any magnetic order is left out", "terminating_element": null, "segregated_element": null, "method": "Periodic cells of alternating semiconductor and contact, each with two interfaces and its own orientation of the contact, which takes the strain. The learned potential PET-MAD chose each cell's endings and arrangement. Our DFT code then relaxed all but the semiconductor's middle in r²SCAN (PAW, 480 eV). A barrier joins r²SCAN's Fermi level to the bulk's HSE06 band edges through the electrostatic potential in that middle, with spin–orbit coupling in the valence edge. It and the interface energy are means of the cell's two interfaces. The interface energy is against the bulk semiconductor and the strained contact, whose strain energy is the learned potential's, at the chemical potentials given, which are in the middle of any range that is left free, and against the pure element for any added atoms. That with no reservoir has each cell at the potentials that favour it least, of those that the two crystals allow with the difference between the two mixed elements held as given. A relaxation has settled once its forces are under 0.12 eV/Å and the next step promises under 0.03 eV, or once they are under 0.35 eV/Å and two steps have gained under 0.03 eV.", "check_against_measurements": {"summary": "This method failed its comparison with measurements on such contacts. Against 47 published barriers of cleanly laid contacts on III–V crystals, nearly all pure metals and two on an antimony-covered face, it was 0.30 eV off (root mean square), and 0.19 eV too low on average. The difference between two contacts on one crystal was 0.22 eV off, which is worse than the 0.17 eV of predicting none, though the difference between two semiconductors under one metal did beat that. These compounds, the ordered alloys and interface energies are unchecked. So these values are this method's, and aren't known to be a real contact's.", "properties": {}}, "notes": ["arsenic's chemical potential is against its layers as r²SCAN relaxed them, which lie much further apart than in grey arsenic", "every interface is clean and at 0 K; the search lets the outer 3 to 4 Å of each crystal mix, which for a reactive metal can take up most or all of the contact, as that may be only 11 Å thick", "the search is short and can miss the lowest arrangement, and the barriers have no image lowering or band bending", "the k-mesh is shifted to leave out the zone's centre, so states at a band's very edge aren't sampled; a negative barrier means that the Fermi level lies in the band, and its size is rough", "VASP supplied the band edges' small steps from the k-mesh to the true extrema, and the spin–orbit shift", "the two mixed elements' chemical potentials differ as the energies of formation of InAs and AlAs do, or as nearly as the contact allows", "InAlAs₂ is an ordered crystal, which stands for the alloy with equal parts"], "caution": "Some of these results are doubtful; see the notes after them.", "electron_barrier_eV": 0.37, "hole_barrier_eV": 0.99, "hse06_band_gap_eV": 1.36, "interface_energy_J_per_m2": 1.28, "interface_energy_with_no_reservoir_J_per_m2": 1.52, "values_are": "means over the cells", "cells_without_a_result": 0, "barrier_standard_error_eV": 0.08, "barrier_standard_error_is": "from these cells' scatter", "chemical_potentials_against_the_elements_eV": {"In": -0.37, "Al": -0.85, "As": -0.37, "V": -0.35, "H": -0.18}, "cells": [{"contact_face": "(100)", "contact_strains_percent": [5.3, -0.3], "area_angstrom2": 73.6, "formula": "H97Al20As40In18V58", "electron_barrier_eV": 0.35, "hole_barrier_eV": 1.01, "interface_energy_J_per_m2": 1.08, "rough_electron_barriers_at_the_semiconductors_upper_and_lower_faces_from_the_field_in_its_middle_eV": [0.43, 0.28], "k_mesh": [4, 2, 1], "largest_force_eV_per_angstrom": 0.05, "relaxation_settled": true, "thickest_mixed_layer_angstrom": 0.2, "contact_atoms": 155, "contact_atoms_over_3.6_angstrom_from_the_semiconductors": 98, "structure_from_the_learned_potential": {"lattice_angstrom": [[0.0, 5.901, 0.0], [-12.467, 0.0, 0.0], [-6.119, -2.953, 40.779]], "species": ["H", "H", "H", "H", "H", "H", "H", "H", "H", "H", "H", "H", "H", "H", "H", "H", "V", "V", "V", "V", "V", "V", "V", "V", "H", "H", "H", "H", "H", "H", "H", "H", "H", "H", "H", "H", "H", "V", "V", "V", "V", "V", "V", "V", "V", "H", "H", "H", "V", "As", "As", "Al", "Al", "V", "As", "As", "As", "As", "In", "In", "In", "Al", "Al", "Al", "As", "As", "As", "As", "As", "As", "In", "In", "In", "Al", "As", "Al", "As", "Al", "As", "As", "As", "As", "In", "In", "In", "Al", "As", "Al", "As", "Al", "As", "As", "As", "As", "In", "In", "In", "Al", "As", "Al", "As", "Al", "As", "As", "As", "As", "In", "In", "In", "Al", "Al", "Al", "As", "As", "As", "As", "As", "In", "In", "As", "In", "Al", "Al", "Al", "As", "As", "As", "As", "H", "H", "V", "V", "V", "V", "V", "V", "V", "V", "H", "H", "H", "H", "H", "H", "H", "H", "H", "H", "H", "H", "H", "H", "H", "V", "V", "V", "V", "V", "V", "V", "V", "H", "H", "H", "H", "H", "H", "H", "H", "H", "H", "H", "H", "H", "H", "H", "H", "V", "V", "V", "V", "V", "V", "V", "V", "H", "H", "H", "H", "H", "H", "H", "H", "H", "H", "H", "H", "H", "H", "H", "H", "V", "V", "V", "V", "V", "V", "V", "V", "H", "H", "H", "H", "H", "H", "H", "H", "H", "H", "H", "H", "H", "H", "H", "H", "V", "V", "V", "V", "V", "V", "V", "V"], "cartesian_positions_angstrom": [[-4.224, 3.464, -16.27], [-1.115, 0.518, -16.272], [-1.11, 3.477, -16.27], [-4.226, 0.547, -16.266], [-7.348, 3.49, -16.238], [-7.34, 0.5, -16.239], [-10.453, 0.505, -16.226], [-10.453, 3.488, -16.224], [-2.651, 4.954, -16.225], [-5.8, 4.953, -16.198], [-2.68, 1.996, -16.212], [-8.906, 1.996, -16.178], [-12.001, 4.948, -16.176], [-5.781, 1.996, -16.169], [-8.905, 4.948, -16.15], [-12.011, 1.997, -16.143], [-4.218, 4.929, -15.251], [-1.11, 1.995, -15.252], [-7.308, 1.994, -15.209], [-10.478, 1.994, -15.202], [-1.097, 4.952, -15.214], [-4.264, 2.045, -15.184], [-7.337, 4.947, -15.131], [-10.463, 4.952, -15.126], [-2.713, 1.988, -14.289], [-2.682, 4.966, -14.281], [-5.712, 4.945, -14.264], [-4.213, 0.534, -14.229], [-8.878, 1.983, -14.196], [-1.102, 3.46, -14.19], [-8.914, 4.946, -14.164], [-12.066, 4.947, -14.174], [-1.107, 0.533, -14.176], [-7.341, 3.436, -14.148], [-7.336, 0.554, -14.141], [-10.481, 3.436, -14.117], [-10.479, 0.555, -14.103], [-5.699, 3.396, -13.396], [-2.72, 3.474, -13.314], [-5.749, 0.568, -13.283], [-2.682, 0.533, -13.223], [-12.048, 3.394, -13.172], [-12.053, 0.596, -13.149], [-8.877, 3.41, -13.082], [-8.858, 0.575, -13.051], [-4.209, 3.232, -12.312], [-4.208, 0.745, -12.194], [-9.045, 4.934, -12.039], [-7.227, 4.931, -11.87], [-1.351, 2.006, -11.741], [-7.069, 1.997, -11.728], [-1.127, 4.951, -11.701], [-4.283, 4.925, -11.665], [-10.837, 4.923, -11.707], [-10.506, 1.958, -11.68], [-8.304, 4.762, -9.436], [-12.423, 4.744, -9.426], [-4.154, 4.342, -9.277], [-1.916, 2.887, -9.271], [-6.408, 2.923, -9.274], [-10.319, 3.043, -9.26], [-4.167, 5.839, -7.304], [-8.304, 5.892, -7.263], [-12.456, 5.921, -7.254], [-10.382, 1.365, -7.279], [-6.231, 1.299, -7.267], [-2.082, 1.288, -7.254], [-8.311, 4.554, -5.194], [-4.156, 4.554, -5.194], [0.0, 4.554, -5.194], [-10.389, 2.951, -5.194], [-6.233, 2.951, -5.194], [-2.078, 2.951, -5.194], [-8.311, 0.0, -3.117], [-10.389, 1.348, -3.117], [-4.156, 0.0, -3.117], [-6.233, 1.348, -3.117], [0.0, 0.0, -3.117], [-2.078, 1.348, -3.117], [-8.311, 4.554, -1.039], [-4.156, 4.554, -1.039], [0.0, 4.554, -1.039], [-10.389, 2.951, -1.039], [-6.233, 2.951, -1.039], [-2.078, 2.951, -1.039], [-8.311, 0.0, 1.039], [-10.389, 1.348, 1.039], [-4.156, 0.0, 1.039], [-6.233, 1.348, 1.039], [0.0, 0.0, 1.039], [-2.078, 1.348, 1.039], [-8.311, 4.554, 3.117], [-4.156, 4.554, 3.117], [0.0, 4.554, 3.117], [-10.389, 2.951, 3.117], [-6.233, 2.951, 3.117], [-2.078, 2.951, 3.117], [-8.311, 0.0, 5.194], [-10.389, 1.348, 5.194], [-4.156, 0.0, 5.194], [-6.233, 1.348, 5.194], [0.0, 0.0, 5.194], [-2.078, 1.348, 5.194], [-4.161, 4.525, 7.232], [-12.439, 4.556, 7.278], [-8.341, 4.557, 7.285], [-2.062, 2.966, 7.26], [-6.258, 2.961, 7.262], [-10.391, 2.918, 7.301], [-4.161, 5.835, 9.297], [-12.459, 5.924, 9.337], [-8.329, 5.93, 9.344], [-2.097, 1.269, 9.287], [-6.226, 1.279, 9.302], [-10.393, 1.404, 9.469], [-4.158, 4.393, 11.276], [-0.119, 4.606, 11.392], [-6.315, 2.852, 11.344], [-2.045, 2.798, 11.359], [-8.225, 4.656, 11.433], [-10.393, 3.119, 11.517], [-4.112, 5.005, 13.667], [-1.047, 5.004, 13.686], [-7.241, 5.008, 13.733], [-4.099, 1.918, 13.797], [-1.028, 1.967, 13.822], [-7.19, 1.969, 13.835], [-10.356, 2.032, 13.954], [-11.803, 4.953, 14.31], [-8.879, 4.959, 14.431], [-5.648, 3.41, 15.291], [-2.567, 3.411, 15.298], [-5.668, 0.562, 15.316], [-2.552, 0.56, 15.325], [-11.917, 0.611, 15.342], [-11.951, 3.408, 15.362], [-8.78, 0.71, 15.443], [-8.745, 3.295, 15.476], [-10.35, 3.51, 16.288], [-10.352, 0.476, 16.289], [-4.11, 3.458, 16.312], [-4.112, 0.516, 16.319], [-1.038, 3.464, 16.323], [-1.008, 0.523, 16.324], [-7.215, 0.517, 16.322], [-7.177, 3.471, 16.324], [-5.664, 4.93, 16.342], [-2.563, 4.929, 16.345], [-11.899, 4.954, 16.389], [-5.664, 1.998, 16.424], [-8.779, 4.946, 16.414], [-2.565, 1.997, 16.433], [-11.922, 2.002, 16.461], [-10.304, 1.99, 17.355], [-4.111, 4.939, 17.366], [-1.011, 4.945, 17.375], [-7.254, 1.993, 17.383], [-7.211, 4.946, 17.38], [-10.344, 4.943, 17.376], [-4.108, 1.99, 17.419], [-1.013, 1.993, 17.417], [-8.786, 1.99, 18.34], [-2.561, 4.941, 18.375], [-5.657, 4.942, 18.375], [-11.912, 4.944, 18.371], [-8.781, 4.944, 18.37], [-5.666, 1.992, 18.389], [-11.908, 1.992, 18.383], [-2.562, 1.992, 18.401], [-10.347, 3.462, 18.422], [-10.347, 0.518, 18.426], [-4.109, 3.474, 18.441], [-4.109, 0.502, 18.443], [-7.22, 3.47, 18.435], [-7.222, 0.514, 18.438], [-1.001, 3.477, 18.443], [-0.999, 0.506, 18.445], [-8.787, 3.468, 19.418], [-5.667, 3.472, 19.435], [-2.556, 3.474, 19.44], [-11.907, 3.472, 19.429], [-8.786, 0.518, 19.42], [-5.665, 0.514, 19.436], [-2.558, 0.512, 19.44], [-11.908, 0.515, 19.43], [-10.346, 3.469, 20.422], [-7.227, 3.469, 20.427], [-4.112, 3.47, 20.44], [-0.995, 3.47, 20.435], [-10.347, 0.518, 20.423], [-7.227, 0.518, 20.428], [-4.112, 0.516, 20.441], [-0.996, 0.516, 20.436], [-8.784, 4.942, 20.479], [-5.662, 4.942, 20.493], [-2.552, 4.942, 20.496], [-11.907, 4.942, 20.487], [-8.785, 1.992, 20.473], [-5.665, 1.991, 20.49], [-2.552, 1.991, 20.493], [-11.905, 1.992, 20.483], [-7.228, 1.996, 21.486], [-4.109, 1.995, 21.497], [-0.996, 1.996, 21.492], [-10.347, 1.995, 21.478], [-7.226, 4.945, 21.486], [-4.111, 4.945, 21.497], [-0.993, 4.945, 21.491], [-10.347, 4.946, 21.482], [-8.786, 1.996, 22.472], [-5.666, 1.994, 22.496], [-2.552, 1.995, 22.499], [-11.904, 1.996, 22.486], [-8.787, 4.947, 22.472], [-5.666, 4.945, 22.498], [-2.552, 4.945, 22.502], [-11.903, 4.946, 22.491], [-7.218, 3.468, 22.538], [-4.103, 3.468, 22.554], [-0.999, 3.468, 22.549], [-10.348, 3.47, 22.534], [-7.215, 0.519, 22.539], [-4.103, 0.519, 22.553], [-1.002, 0.519, 22.548], [-10.348, 0.518, 22.537], [-5.654, 0.521, 23.559], [-2.556, 0.53, 23.56], [-11.911, 0.523, 23.551], [-8.784, 0.521, 23.528], [-5.656, 3.472, 23.556], [-2.554, 3.463, 23.558], [-11.907, 3.472, 23.546], [-8.787, 3.475, 23.52]]}, "structure_relaxed_in_r2scan": {"lattice_angstrom": [[0.0, 5.901, 0.0], [-12.467, 0.0, 0.0], [-6.111, -2.98, 40.821]], "species": ["H", "H", "H", "H", "H", "H", "H", "H", "H", "H", "H", "H", "H", "H", "H", "H", "V", "V", "V", "V", "V", "V", "V", "V", "H", "H", "H", "H", "H", "H", "H", "H", "H", "H", "H", "H", "H", "V", "V", "V", "V", "V", "V", "V", "V", "H", "H", "H", "V", "As", "As", "Al", "Al", "V", "As", "As", "As", "As", "In", "In", "In", "Al", "Al", "Al", "As", "As", "As", "As", "As", "As", "In", "In", "In", "Al", "As", "Al", "As", "Al", "As", "As", "As", "As", "In", "In", "In", "Al", "As", "Al", "As", "Al", "As", "As", "As", "As", "In", "In", "In", "Al", "As", "Al", "As", "Al", "As", "As", "As", "As", "In", "In", "In", "Al", "Al", "Al", "As", "As", "As", "As", "As", "In", "In", "As", "In", "Al", "Al", "Al", "As", "As", "As", "As", "H", "H", "V", "V", "V", "V", "V", "V", "V", "V", "H", "H", "H", "H", "H", "H", "H", "H", "H", "H", "H", "H", "H", "H", "H", "V", "V", "V", "V", "V", "V", "V", "V", "H", "H", "H", "H", "H", "H", "H", "H", "H", "H", "H", "H", "H", "H", "H", "H", "V", "V", "V", "V", "V", "V", "V", "V", "H", "H", "H", "H", "H", "H", "H", "H", "H", "H", "H", "H", "H", "H", "H", "H", "V", "V", "V", "V", "V", "V", "V", "V", "H", "H", "H", "H", "H", "H", "H", "H", "H", "H", "H", "H", "H", "H", "H", "H", "V", "V", "V", "V", "V", "V", "V", "V"], "cartesian_positions_angstrom": [[-4.229, 3.495, -16.279], [-1.126, 0.542, -16.27], [-1.116, 3.502, -16.27], [-4.236, 0.574, -16.286], [-7.359, 3.512, -16.253], [-7.349, 0.52, -16.252], [-10.46, 0.538, -16.23], [-10.46, 3.496, -16.229], [-2.652, 4.986, -16.251], [-5.807, 4.982, -16.233], [-2.684, 2.028, -16.243], [-8.917, 2.022, -16.204], [-12.012, 4.971, -16.18], [-5.796, 2.02, -16.189], [-8.904, 4.971, -16.171], [-12.019, 2.022, -16.131], [-4.228, 4.966, -15.277], [-1.127, 2.018, -15.239], [-7.338, 2.014, -15.242], [-10.47, 2.014, -15.188], [-1.118, 4.973, -15.219], [-4.262, 2.065, -15.209], [-7.312, 4.966, -15.153], [-10.473, 4.97, -15.166], [-2.713, 2.01, -14.285], [-2.679, 4.989, -14.309], [-5.733, 4.941, -14.295], [-4.21, 0.551, -14.265], [-8.873, 2.0, -14.196], [-1.071, 3.48, -14.19], [-8.915, 4.964, -14.195], [-12.032, 4.975, -14.162], [-1.096, 0.564, -14.172], [-7.354, 3.454, -14.181], [-7.339, 0.569, -14.178], [-10.484, 3.474, -14.132], [-10.48, 0.556, -14.111], [-5.69, 3.374, -13.459], [-2.682, 3.508, -13.358], [-5.748, 0.535, -13.317], [-2.69, 0.532, -13.272], [-12.023, 3.417, -13.153], [-12.043, 0.629, -13.143], [-8.886, 3.456, -13.133], [-8.852, 0.553, -13.098], [-4.18, 3.247, -12.373], [-4.203, 0.742, -12.209], [-9.104, 4.948, -12.072], [-7.277, 4.969, -11.887], [-1.396, 2.034, -11.756], [-7.032, 2.008, -11.771], [-1.137, 4.999, -11.685], [-4.298, 4.928, -11.675], [-10.888, 4.927, -11.617], [-10.469, 1.992, -11.697], [-8.304, 4.738, -9.41], [-12.416, 4.691, -9.405], [-4.156, 4.338, -9.287], [-1.928, 2.869, -9.29], [-6.4, 2.9, -9.306], [-10.287, 2.986, -9.259], [-4.168, 5.827, -7.312], [-8.289, 5.887, -7.266], [-12.455, 5.916, -7.265], [-10.374, 1.342, -7.249], [-6.221, 1.3, -7.256], [-2.086, 1.283, -7.246], [-8.311, 4.554, -5.194], [-4.156, 4.554, -5.194], [0.0, 4.554, -5.194], [-10.389, 2.951, -5.194], [-6.233, 2.951, -5.194], [-2.078, 2.951, -5.194], [-8.311, 0.0, -3.117], [-10.389, 1.348, -3.117], [-4.156, 0.0, -3.117], [-6.233, 1.348, -3.117], [0.0, 0.0, -3.117], [-2.078, 1.348, -3.117], [-8.311, 4.554, -1.039], [-4.156, 4.554, -1.039], [0.0, 4.554, -1.039], [-10.389, 2.951, -1.039], [-6.233, 2.951, -1.039], [-2.078, 2.951, -1.039], [-8.311, 0.0, 1.039], [-10.389, 1.348, 1.039], [-4.156, 0.0, 1.039], [-6.233, 1.348, 1.039], [0.0, 0.0, 1.039], [-2.078, 1.348, 1.039], [-8.311, 4.554, 3.117], [-4.156, 4.554, 3.117], [0.0, 4.554, 3.117], [-10.389, 2.951, 3.117], [-6.233, 2.951, 3.117], [-2.078, 2.951, 3.117], [-8.311, 0.0, 5.194], [-10.389, 1.348, 5.194], [-4.156, 0.0, 5.194], [-6.233, 1.348, 5.194], [0.0, 0.0, 5.194], [-2.078, 1.348, 5.194], [-4.153, 4.527, 7.235], [-12.436, 4.549, 7.27], [-8.331, 4.552, 7.275], [-2.059, 2.963, 7.269], [-6.245, 2.96, 7.27], [-10.382, 2.916, 7.307], [-4.147, 5.833, 9.318], [-12.451, 5.912, 9.34], [-8.307, 5.913, 9.349], [-2.085, 1.268, 9.282], [-6.209, 1.274, 9.292], [-10.379, 1.391, 9.455], [-4.138, 4.4, 11.297], [-0.076, 4.613, 11.402], [-6.288, 2.848, 11.337], [-2.003, 2.82, 11.341], [-8.211, 4.638, 11.43], [-10.368, 3.085, 11.532], [-4.121, 5.029, 13.681], [-1.013, 5.043, 13.689], [-7.25, 5.048, 13.727], [-4.117, 1.848, 13.782], [-1.058, 1.991, 13.812], [-7.161, 1.98, 13.816], [-10.375, 2.046, 13.947], [-11.792, 4.982, 14.303], [-8.874, 4.992, 14.383], [-5.664, 3.399, 15.326], [-2.564, 3.396, 15.331], [-5.684, 0.568, 15.37], [-2.542, 0.575, 15.372], [-11.921, 0.64, 15.368], [-11.936, 3.409, 15.39], [-8.797, 0.752, 15.44], [-8.778, 3.287, 15.456], [-10.362, 3.504, 16.312], [-10.366, 0.508, 16.304], [-4.113, 3.453, 16.296], [-4.112, 0.517, 16.319], [-1.037, 3.464, 16.322], [-1.004, 0.538, 16.331], [-7.225, 0.54, 16.335], [-7.19, 3.462, 16.327], [-5.67, 4.926, 16.332], [-2.559, 4.928, 16.328], [-11.906, 4.972, 16.373], [-5.65, 1.999, 16.42], [-8.79, 4.963, 16.379], [-2.569, 2.0, 16.419], [-11.93, 2.016, 16.451], [-10.338, 2.001, 17.347], [-4.108, 4.936, 17.357], [-1.016, 4.946, 17.376], [-7.213, 2.0, 17.385], [-7.221, 4.947, 17.373], [-10.342, 4.955, 17.363], [-4.102, 1.991, 17.394], [-1.035, 1.999, 17.406], [-8.781, 1.995, 18.317], [-2.566, 4.941, 18.36], [-5.659, 4.942, 18.359], [-11.913, 4.95, 18.363], [-8.782, 4.95, 18.358], [-5.653, 1.994, 18.389], [-11.919, 1.995, 18.381], [-2.57, 1.993, 18.396], [-10.352, 3.477, 18.409], [-10.352, 0.526, 18.41], [-4.111, 3.474, 18.416], [-4.112, 0.503, 18.417], [-7.212, 3.479, 18.42], [-7.219, 0.516, 18.419], [-1.008, 3.481, 18.427], [-1.001, 0.512, 18.426], [-8.777, 3.472, 19.387], [-5.661, 3.479, 19.418], [-2.562, 3.477, 19.417], [-11.915, 3.48, 19.413], [-8.782, 0.521, 19.392], [-5.666, 0.507, 19.416], [-2.559, 0.508, 19.415], [-11.911, 0.512, 19.417], [-10.341, 3.472, 20.417], [-7.227, 3.472, 20.426], [-4.111, 3.469, 20.439], [-1.0, 3.471, 20.436], [-10.342, 0.525, 20.42], [-7.228, 0.521, 20.426], [-4.112, 0.518, 20.436], [-0.999, 0.519, 20.435], [-8.783, 4.946, 20.463], [-5.666, 4.945, 20.491], [-2.555, 4.944, 20.491], [-11.907, 4.946, 20.485], [-8.78, 1.998, 20.468], [-5.662, 1.993, 20.488], [-2.557, 1.992, 20.489], [-11.909, 1.997, 20.486], [-7.218, 1.997, 21.498], [-4.112, 1.994, 21.508], [-1.0, 1.994, 21.507], [-10.342, 1.998, 21.496], [-7.229, 4.947, 21.493], [-4.113, 4.945, 21.503], [-0.993, 4.947, 21.502], [-10.343, 4.951, 21.486], [-8.78, 2.0, 22.484], [-5.665, 1.993, 22.529], [-2.555, 1.994, 22.513], [-11.907, 1.995, 22.507], [-8.79, 4.954, 22.482], [-5.67, 4.944, 22.523], [-2.555, 4.943, 22.514], [-11.9, 4.951, 22.503], [-7.212, 3.472, 22.557], [-4.111, 3.472, 22.576], [-1.004, 3.47, 22.565], [-10.351, 3.48, 22.543], [-7.21, 0.521, 22.558], [-4.111, 0.516, 22.574], [-1.003, 0.521, 22.568], [-10.35, 0.519, 22.55], [-5.655, 0.512, 23.603], [-2.561, 0.528, 23.58], [-11.914, 0.518, 23.578], [-8.78, 0.526, 23.542], [-5.659, 3.473, 23.601], [-2.558, 3.457, 23.583], [-11.91, 3.478, 23.564], [-8.788, 3.479, 23.535]]}}, {"contact_face": "(110)", "contact_strains_percent": [-0.3, -0.8], "area_angstrom2": 49.0, "formula": "H71Al12As27In14V36", "electron_barrier_eV": 0.35, "hole_barrier_eV": 1.01, "interface_energy_J_per_m2": 1.27, "rough_electron_barriers_at_the_semiconductors_upper_and_lower_faces_from_the_field_in_its_middle_eV": [0.27, 0.44], "k_mesh": [4, 4, 1], "largest_force_eV_per_angstrom": 0.062, "relaxation_settled": true, "thickest_mixed_layer_angstrom": 0.4, "contact_atoms": 107, "contact_atoms_over_3.6_angstrom_from_the_semiconductors": 79, "structure_from_the_learned_potential": {"lattice_angstrom": [[4.156, 5.901, 0.0], [-4.156, 5.901, 0.0], [-0.005, -3.233, 41.449]], "species": ["H", "H", "H", "H", "V", "V", "V", "V", "H", "H", "H", "H", "H", "H", "H", "H", "V", "V", "H", "H", "H", "H", "V", "V", "V", "V", "H", "H", "H", "H", "V", "V", "H", "H", "H", "H", "As", "As", "In", "In", "As", "As", "Al", "Al", "As", "As", "In", "In", "Al", "Al", "As", "As", "As", "As", "In", "In", "Al", "As", "Al", "As", "As", "As", "In", "In", "Al", "As", "Al", "As", "As", "As", "In", "In", "Al", "As", "Al", "As", "As", "As", "In", "In", "Al", "Al", "As", "As", "In", "As", "As", "In", "As", "H", "H", "V", "V", "V", "V", "H", "H", "H", "H", "H", "V", "H", "H", "H", "H", "V", "V", "H", "H", "V", "H", "H", "H", "H", "V", "V", "V", "V", "H", "H", "H", "H", "H", "H", "H", "H", "H", "H", "V", "V", "V", "V", "H", "H", "H", "H", "H", "H", "H", "H", "V", "V", "V", "V", "H", "H", "H", "H", "H", "H", "H", "H", "V", "V", "V", "V", "H", "H", "H", "H"], "cartesian_positions_angstrom": [[1.052, 4.264, -18.681], [-0.998, 10.166, -18.683], [-1.0, 4.264, -18.686], [1.054, 10.166, -18.683], [0.026, 5.752, -18.683], [0.026, 11.653, -18.682], [0.027, 8.692, -18.638], [0.026, 2.79, -18.638], [-3.069, 7.221, -18.62], [-1.034, 7.221, -18.62], [3.122, 7.22, -18.621], [1.087, 7.22, -18.62], [1.103, 5.752, -17.245], [-3.051, 5.753, -17.246], [3.106, 5.756, -17.244], [-1.049, 5.756, -17.244], [2.105, 4.268, -17.215], [-2.05, 4.268, -17.218], [-1.02, 8.704, -17.166], [1.075, 2.804, -17.166], [-1.021, 2.801, -17.166], [1.076, 8.706, -17.166], [-2.052, 7.22, -17.041], [2.102, 7.22, -17.041], [0.029, 11.789, -15.861], [0.029, 5.88, -15.859], [1.073, 10.257, -15.822], [1.072, 4.35, -15.82], [-1.019, 10.256, -15.821], [-1.019, 4.349, -15.822], [0.026, 8.777, -15.688], [0.026, 2.87, -15.687], [-1.03, 7.298, -15.492], [1.082, 7.299, -15.489], [-3.07, 7.298, -15.484], [3.122, 7.297, -15.486], [0.023, 10.576, -13.526], [0.023, 4.674, -13.525], [-2.056, 8.883, -13.557], [2.099, 8.882, -13.557], [2.086, 7.261, -11.486], [-2.07, 7.262, -11.486], [0.006, 11.808, -11.375], [0.006, 5.906, -11.374], [0.007, 10.442, -9.335], [0.007, 4.541, -9.334], [2.084, 8.842, -9.368], [-2.072, 8.842, -9.368], [0.002, 11.803, -7.256], [0.002, 5.902, -7.256], [2.08, 7.248, -7.286], [-2.075, 7.248, -7.286], [0.0, 10.455, -5.194], [0.0, 4.554, -5.194], [2.078, 2.951, -5.194], [2.078, 8.852, -5.194], [4.156, 5.901, -3.117], [-2.078, 7.249, -3.117], [0.0, 5.901, -3.117], [2.078, 7.249, -3.117], [0.0, 10.455, -1.039], [0.0, 4.554, -1.039], [2.078, 2.951, -1.039], [2.078, 8.852, -1.039], [4.156, 5.901, 1.039], [-2.078, 7.249, 1.039], [0.0, 5.901, 1.039], [2.078, 7.249, 1.039], [0.0, 10.455, 3.117], [0.0, 4.554, 3.117], [2.078, 2.951, 3.117], [2.078, 8.852, 3.117], [4.156, 5.901, 5.194], [-2.078, 7.249, 5.194], [0.0, 5.901, 5.194], [2.078, 7.249, 5.194], [0.006, 10.448, 7.276], [-0.013, 4.552, 7.28], [-2.085, 8.874, 7.23], [2.076, 8.829, 7.3], [0.0, 11.798, 9.342], [-0.014, 5.897, 9.354], [-2.085, 7.248, 9.295], [2.072, 7.241, 9.427], [-2.098, 9.027, 11.214], [0.026, 10.536, 11.488], [-0.056, 4.643, 11.501], [2.071, 8.808, 11.552], [-2.042, 6.931, 12.941], [3.091, 6.964, 13.546], [1.074, 6.974, 13.631], [0.133, 11.554, 13.898], [-0.104, 5.662, 13.936], [-0.035, 8.311, 13.954], [0.057, 2.38, 13.964], [-1.006, 9.909, 13.967], [1.03, 4.014, 13.978], [1.062, 9.864, 13.985], [-1.021, 3.986, 13.988], [0.25, 1.065, 15.111], [2.078, 6.936, 15.225], [3.132, 5.466, 15.338], [1.044, 5.472, 15.351], [1.062, 8.414, 15.362], [-1.057, 2.525, 15.368], [2.098, 4.035, 15.372], [-2.058, 3.968, 15.398], [-1.055, 8.44, 15.407], [-3.055, 5.406, 15.416], [-2.069, 6.949, 15.41], [-1.05, 5.46, 15.428], [1.12, 2.596, 15.424], [1.086, 6.94, 16.803], [3.1, 6.939, 16.812], [0.022, 8.411, 16.84], [0.011, 2.52, 16.847], [0.006, 11.358, 16.859], [0.027, 5.465, 16.866], [-1.018, 9.883, 16.857], [1.057, 3.997, 16.86], [-1.014, 3.993, 16.87], [1.051, 9.88, 16.87], [-1.016, 6.936, 16.886], [-3.094, 6.935, 16.912], [-3.099, 5.459, 18.347], [1.056, 2.511, 18.34], [1.062, 5.463, 18.342], [1.057, 8.408, 18.328], [2.097, 6.938, 18.314], [-2.06, 3.987, 18.334], [-2.057, 6.937, 18.365], [2.097, 3.983, 18.328], [-1.014, 8.41, 18.336], [3.133, 5.462, 18.344], [-1.02, 2.508, 18.335], [-1.017, 5.46, 18.348], [3.129, 6.934, 19.817], [-1.025, 3.984, 19.828], [-1.011, 6.934, 19.836], [-1.026, 9.882, 19.826], [0.023, 8.413, 19.818], [0.016, 11.359, 19.827], [0.017, 2.512, 19.82], [0.024, 5.458, 19.83], [1.069, 3.982, 19.828], [1.068, 6.934, 19.82], [1.067, 9.885, 19.829], [-3.101, 6.934, 19.835], [1.067, 8.409, 21.299], [-3.1, 5.455, 21.32], [1.066, 2.508, 21.3], [1.058, 5.456, 21.32], [2.1, 3.984, 21.33], [2.099, 6.93, 21.31], [-2.057, 3.986, 21.331], [-2.056, 6.93, 21.318], [-1.012, 5.455, 21.322], [-1.022, 8.409, 21.3], [3.141, 5.456, 21.32], [-1.025, 2.507, 21.3]]}, "structure_relaxed_in_r2scan": {"lattice_angstrom": [[4.156, 5.901, 0.0], [-4.156, 5.901, 0.0], [-0.027, -3.022, 41.276]], "species": ["H", "H", "H", "H", "V", "V", "V", "V", "H", "H", "H", "H", "H", "H", "H", "H", "V", "V", "H", "H", "H", "H", "V", "V", "V", "V", "H", "H", "H", "H", "V", "V", "H", "H", "H", "H", "As", "As", "In", "In", "As", "As", "Al", "Al", "As", "As", "In", "In", "Al", "Al", "As", "As", "As", "As", "In", "In", "Al", "As", "Al", "As", "As", "As", "In", "In", "Al", "As", "Al", "As", "As", "As", "In", "In", "Al", "As", "Al", "As", "As", "As", "In", "In", "Al", "Al", "As", "As", "In", "As", "As", "In", "As", "H", "H", "V", "V", "V", "V", "H", "H", "H", "H", "H", "V", "H", "H", "H", "H", "V", "V", "H", "H", "V", "H", "H", "H", "H", "V", "V", "V", "V", "H", "H", "H", "H", "H", "H", "H", "H", "H", "H", "V", "V", "V", "V", "H", "H", "H", "H", "H", "H", "H", "H", "V", "V", "V", "V", "H", "H", "H", "H", "H", "H", "H", "H", "V", "V", "V", "V", "H", "H", "H", "H"], "cartesian_positions_angstrom": [[1.026, 4.386, -18.656], [-1.026, 10.288, -18.655], [-1.028, 4.386, -18.659], [1.03, 10.286, -18.659], [0.002, 5.872, -18.653], [0.001, 11.772, -18.651], [0.001, 8.808, -18.633], [-0.0, 2.905, -18.636], [-3.092, 7.338, -18.583], [-1.062, 7.338, -18.583], [3.093, 7.338, -18.585], [1.064, 7.339, -18.585], [1.049, 5.88, -17.161], [-3.105, 5.879, -17.162], [3.107, 5.879, -17.163], [-1.05, 5.879, -17.165], [2.077, 4.388, -17.199], [-2.077, 4.387, -17.2], [-1.031, 8.816, -17.128], [1.031, 2.915, -17.128], [-1.031, 2.916, -17.13], [1.031, 8.816, -17.128], [-2.077, 7.336, -17.053], [2.079, 7.338, -17.058], [0.002, 11.865, -15.729], [-0.004, 5.966, -15.728], [1.061, 10.364, -15.772], [1.059, 4.466, -15.771], [-1.061, 10.366, -15.77], [-1.065, 4.464, -15.769], [0.0, 8.855, -15.638], [-0.002, 2.957, -15.638], [-1.05, 7.403, -15.416], [1.046, 7.4, -15.415], [-3.111, 7.404, -15.416], [3.107, 7.401, -15.422], [0.004, 10.647, -13.541], [0.001, 4.75, -13.541], [-2.078, 8.813, -13.622], [2.081, 8.808, -13.621], [2.078, 7.26, -11.471], [-2.078, 7.263, -11.473], [0.0, 11.81, -11.372], [-0.001, 5.91, -11.371], [-0.0, 10.448, -9.324], [-0.001, 4.546, -9.324], [2.078, 8.845, -9.378], [-2.078, 8.845, -9.379], [-0.0, 11.809, -7.264], [-0.0, 5.908, -7.263], [2.078, 7.258, -7.279], [-2.078, 7.258, -7.279], [0.0, 10.455, -5.194], [0.0, 4.554, -5.194], [2.078, 2.951, -5.194], [2.078, 8.852, -5.194], [4.156, 5.901, -3.117], [-2.078, 7.249, -3.117], [0.0, 5.901, -3.117], [2.078, 7.249, -3.117], [0.0, 10.455, -1.039], [0.0, 4.554, -1.039], [2.078, 2.951, -1.039], [2.078, 8.852, -1.039], [4.156, 5.901, 1.039], [-2.078, 7.249, 1.039], [0.0, 5.901, 1.039], [2.078, 7.249, 1.039], [0.0, 10.455, 3.117], [0.0, 4.554, 3.117], [2.078, 2.951, 3.117], [2.078, 8.852, 3.117], [4.156, 5.901, 5.194], [-2.078, 7.249, 5.194], [0.0, 5.901, 5.194], [2.078, 7.249, 5.194], [0.013, 10.453, 7.27], [-0.014, 4.549, 7.273], [-2.078, 8.875, 7.225], [2.076, 8.819, 7.314], [0.014, 11.819, 9.328], [-0.008, 5.908, 9.337], [-2.073, 7.274, 9.288], [2.077, 7.247, 9.435], [-2.07, 9.133, 11.139], [0.055, 10.605, 11.487], [-0.04, 4.699, 11.507], [2.049, 8.738, 11.639], [-1.974, 7.137, 12.912], [3.868, 7.382, 12.509], [0.986, 7.286, 13.583], [0.058, 11.838, 13.736], [-0.073, 5.833, 13.798], [-0.041, 8.767, 13.743], [-0.025, 2.791, 13.656], [-1.085, 10.309, 13.814], [1.024, 4.349, 13.83], [1.02, 10.263, 13.856], [-1.1, 4.299, 13.838], [-1.116, 1.384, 13.83], [2.008, 7.272, 15.235], [3.096, 5.818, 15.217], [0.99, 5.803, 15.242], [0.991, 8.754, 15.2], [-1.068, 2.844, 15.185], [2.051, 4.337, 15.284], [-2.109, 4.322, 15.307], [-1.061, 8.754, 15.228], [-3.145, 5.839, 15.254], [-2.101, 7.297, 15.322], [-1.071, 5.82, 15.278], [0.994, 2.836, 15.197], [0.995, 7.27, 16.725], [3.065, 7.274, 16.699], [-0.024, 8.763, 16.708], [-0.042, 2.847, 16.682], [-0.034, 11.702, 16.714], [-0.034, 5.785, 16.749], [-1.06, 10.23, 16.735], [1.0, 4.314, 16.737], [-1.064, 4.316, 16.748], [1.0, 10.236, 16.75], [-1.059, 7.275, 16.755], [-3.157, 7.277, 16.746], [-3.158, 5.801, 18.206], [0.991, 2.846, 18.189], [1.01, 5.791, 18.211], [1.005, 8.751, 18.194], [2.051, 7.27, 18.181], [-2.108, 4.328, 18.206], [-2.104, 7.274, 18.215], [2.05, 4.314, 18.2], [-1.055, 8.749, 18.199], [3.094, 5.794, 18.203], [-1.058, 2.848, 18.189], [-1.063, 5.798, 18.22], [3.084, 7.272, 19.674], [-1.073, 4.322, 19.694], [-1.061, 7.272, 19.69], [-1.074, 10.223, 19.69], [-0.025, 8.752, 19.685], [-0.03, 11.702, 19.696], [-0.028, 2.848, 19.686], [-0.024, 5.795, 19.695], [1.021, 4.318, 19.691], [1.016, 7.272, 19.676], [1.018, 10.227, 19.694], [-3.146, 7.273, 19.69], [1.012, 8.746, 21.163], [-3.149, 5.796, 21.173], [1.01, 2.845, 21.164], [1.009, 5.793, 21.174], [2.052, 4.321, 21.184], [2.051, 7.266, 21.158], [-2.104, 4.322, 21.184], [-2.104, 7.27, 21.166], [-1.06, 5.795, 21.173], [-1.062, 8.747, 21.164], [3.095, 5.794, 21.173], [-1.065, 2.844, 21.163]]}}, {"contact_face": "(110)", "contact_strains_percent": [-0.3, -0.8], "area_angstrom2": 73.6, "formula": "H108Al18As39In21V54", "electron_barrier_eV": 0.58, "hole_barrier_eV": 0.78, "interface_energy_J_per_m2": 1.51, "k_mesh": [4, 4, 1], "largest_force_eV_per_angstrom": 0.058, "relaxation_settled": true, "thickest_mixed_layer_angstrom": 0.0, "contact_atoms": 162, "contact_atoms_over_3.6_angstrom_from_the_semiconductors": 126, "structure_from_the_learned_potential": {"lattice_angstrom": [[4.156, 5.901, 0.0], [-8.311, 5.901, 0.0], [1.386, 2.005, 41.29]], "species": ["H", "V", "H", "H", "H", "V", "H", "V", "H", "H", "H", "H", "H", "V", "V", "H", "H", "V", "H", "H", "H", "H", "V", "H", "H", "V", "H", "H", "V", "H", "V", "V", "H", "H", "H", "V", "V", "V", "V", "H", "H", "V", "H", "H", "V", "H", "H", "H", "H", "H", "H", "H", "H", "V", "As", "As", "In", "In", "As", "In", "Al", "As", "Al", "As", "Al", "As", "As", "As", "As", "In", "In", "In", "Al", "Al", "Al", "As", "As", "As", "As", "As", "As", "In", "In", "In", "Al", "As", "Al", "As", "Al", "As", "As", "As", "As", "In", "In", "In", "Al", "As", "Al", "As", "Al", "As", "As", "As", "As", "In", "In", "In", "Al", "As", "Al", "As", "Al", "As", "As", "As", "As", "In", "In", "In", "Al", "As", "Al", "Al", "As", "As", "In", "As", "As", "As", "In", "In", "V", "H", "H", "H", "H", "H", "H", "H", "H", "V", "H", "H", "H", "H", "V", "V", "V", "V", "V", "H", "H", "V", "V", "H", "H", "V", "H", "H", "V", "H", "H", "V", "H", "H", "H", "H", "V", "H", "H", "H", "V", "V", "H", "H", "H", "H", "V", "H", "V", "H", "H", "H", "V", "H", "V", "V", "V", "V", "V", "V", "H", "H", "H", "H", "H", "H", "H", "H", "H", "H", "H", "H", "V", "V", "V", "V", "V", "V", "H", "H", "H", "H", "H", "H", "H", "H", "H", "H", "H", "H", "V", "V", "V", "V", "V", "V", "H", "H", "H", "H", "H", "H", "H", "H", "H", "H", "H", "H"], "cartesian_positions_angstrom": [[-1.88, 5.171, -18.763], [1.951, 7.606, -18.769], [-1.167, 3.192, -18.754], [0.902, 6.127, -18.748], [0.208, 8.096, -18.732], [-3.618, 5.648, -18.742], [1.601, 4.162, -18.737], [-4.982, 9.567, -18.722], [-4.647, 4.157, -18.714], [-2.569, 7.115, -18.701], [-0.464, 1.207, -18.715], [-3.951, 11.054, -18.695], [-3.25, 9.071, -18.686], [0.558, 2.688, -18.714], [-0.83, 6.632, -18.707], [-5.351, 6.144, -18.675], [-6.013, 8.082, -18.674], [-2.224, 10.56, -18.663], [-2.593, 2.779, -17.39], [2.348, 6.542, -17.37], [-3.271, 4.646, -17.296], [-3.962, 6.648, -17.281], [-1.538, 4.215, -17.296], [2.993, 4.672, -17.276], [0.182, 3.724, -17.286], [1.264, 5.148, -17.263], [-0.462, 5.62, -17.264], [-4.655, 8.572, -17.244], [-0.161, 9.077, -17.213], [-1.195, 7.602, -17.219], [-2.914, 8.089, -17.182], [4.053, 6.13, -17.188], [0.899, 1.71, -17.203], [-1.904, 9.58, -17.166], [-6.699, 5.609, -17.146], [-5.681, 7.097, -17.123], [1.857, 7.608, -16.088], [-3.737, 5.572, -15.869], [-4.967, 9.609, -15.826], [-1.296, 3.181, -15.849], [-1.949, 5.108, -15.807], [0.483, 2.782, -15.838], [1.602, 4.218, -15.802], [-4.678, 4.069, -15.783], [-0.835, 6.558, -15.764], [-3.963, 11.118, -15.727], [0.955, 6.116, -15.761], [-3.268, 8.995, -15.72], [-2.602, 7.042, -15.698], [-0.553, 1.25, -15.721], [0.208, 8.078, -15.687], [-6.08, 8.134, -15.687], [-5.415, 6.194, -15.605], [-2.246, 10.502, -15.574], [-0.244, 4.787, -13.573], [-4.266, 4.726, -13.544], [-1.702, 8.349, -13.6], [-2.17, 2.957, -13.57], [-3.844, 10.182, -13.477], [1.943, 3.129, -13.422], [-4.139, 11.783, -11.515], [2.081, 7.224, -11.486], [-4.182, 5.97, -11.42], [-6.265, 7.317, -11.462], [0.024, 5.831, -11.364], [-2.036, 7.189, -11.304], [-4.158, 10.486, -9.386], [-4.146, 4.565, -9.375], [0.011, 4.51, -9.303], [-2.078, 2.925, -9.379], [-2.081, 8.901, -9.324], [-6.213, 8.854, -9.316], [-4.162, 11.806, -7.276], [-4.141, 5.891, -7.272], [-0.004, 5.903, -7.258], [2.07, 7.248, -7.282], [-2.077, 7.256, -7.277], [-6.22, 7.229, -7.269], [-4.156, 4.554, -5.194], [-4.156, 10.455, -5.194], [0.0, 4.554, -5.194], [-2.078, 8.852, -5.194], [2.078, 2.951, -5.194], [-2.078, 2.951, -5.194], [-4.156, 5.901, -3.117], [-2.078, 7.249, -3.117], [4.156, 5.901, -3.117], [-6.233, 7.249, -3.117], [0.0, 5.901, -3.117], [2.078, 7.249, -3.117], [-4.156, 4.554, -1.039], [-4.156, 10.455, -1.039], [0.0, 4.554, -1.039], [-2.078, 8.852, -1.039], [2.078, 2.951, -1.039], [-2.078, 2.951, -1.039], [-4.156, 5.901, 1.039], [-2.078, 7.249, 1.039], [4.156, 5.901, 1.039], [-6.233, 7.249, 1.039], [0.0, 5.901, 1.039], [2.078, 7.249, 1.039], [-4.156, 4.554, 3.117], [-4.156, 10.455, 3.117], [0.0, 4.554, 3.117], [-2.078, 8.852, 3.117], [-6.233, 8.852, 3.117], [-2.078, 2.951, 3.117], [-4.156, 5.901, 5.194], [-2.078, 7.249, 5.194], [4.156, 5.901, 5.194], [-6.233, 7.249, 5.194], [0.0, 5.901, 5.194], [2.078, 7.249, 5.194], [-4.155, 4.516, 7.239], [-4.151, 10.47, 7.292], [-0.001, 4.585, 7.305], [-6.237, 8.895, 7.24], [-2.065, 2.964, 7.243], [-2.085, 8.826, 7.294], [-4.137, 5.834, 9.302], [-6.198, 7.19, 9.232], [-4.187, 11.868, 9.34], [0.008, 5.886, 9.43], [2.041, 7.315, 9.379], [-2.083, 7.228, 9.407], [-2.215, 3.121, 11.341], [0.279, 4.302, 11.401], [-4.261, 10.634, 11.464], [-4.4, 4.782, 11.504], [-2.176, 8.863, 11.49], [-5.895, 8.394, 11.508], [1.904, 4.622, 13.501], [2.884, 6.215, 13.528], [-3.958, 8.104, 13.606], [-1.936, 2.262, 13.61], [-6.77, 7.066, 13.628], [-0.56, 7.183, 13.636], [0.874, 3.123, 13.65], [0.188, 5.236, 13.655], [-3.207, 6.146, 13.675], [-5.001, 6.583, 13.692], [-4.686, 9.992, 13.704], [-6.117, 5.134, 13.728], [-2.566, 4.248, 13.725], [-1.311, 9.111, 13.772], [-0.829, 3.734, 13.761], [0.467, 8.716, 13.75], [-3.753, 11.497, 13.801], [-2.31, 7.635, 14.013], [2.621, 7.128, 15.045], [1.607, 5.638, 15.067], [2.245, 3.705, 15.091], [1.236, 2.214, 15.108], [-0.108, 6.162, 15.106], [0.89, 7.648, 15.12], [-5.357, 7.632, 15.146], [-4.323, 9.106, 15.137], [-0.504, 2.698, 15.175], [-4.624, 5.654, 15.193], [-2.898, 5.181, 15.184], [0.185, 0.775, 15.209], [-1.168, 4.707, 15.205], [-1.542, 10.148, 15.216], [-3.978, 3.757, 15.206], [-3.277, 10.576, 15.224], [-1.812, 6.577, 15.294], [-2.6, 8.714, 15.312], [1.927, 4.688, 16.584], [-1.863, 2.213, 16.597], [2.956, 6.174, 16.6], [0.903, 3.198, 16.614], [-4.992, 6.667, 16.634], [0.553, 8.625, 16.631], [0.202, 5.185, 16.614], [-6.73, 7.147, 16.632], [-0.47, 7.144, 16.634], [-4.651, 10.087, 16.642], [-0.83, 3.697, 16.645], [-3.955, 8.132, 16.663], [-3.624, 11.58, 16.667], [-2.559, 4.197, 16.659], [-1.173, 9.13, 16.678], [-3.259, 6.164, 16.67], [-2.211, 7.643, 16.69], [-6.04, 5.204, 16.686], [-0.132, 6.165, 18.094], [-4.302, 9.119, 18.122], [-2.911, 5.183, 18.126], [2.625, 7.147, 18.088], [1.246, 2.233, 18.102], [-1.522, 10.109, 18.136], [-3.26, 10.592, 18.139], [0.898, 7.645, 18.112], [2.275, 3.715, 18.097], [-4.644, 5.686, 18.132], [-1.864, 6.649, 18.144], [-0.488, 2.715, 18.115], [-3.945, 3.703, 18.122], [0.204, 0.76, 18.131], [-2.566, 8.637, 18.148], [-1.175, 4.689, 18.116], [1.599, 5.659, 18.092], [-5.334, 7.636, 18.128], [-0.83, 3.706, 19.589], [-4.988, 6.664, 19.627], [0.555, 8.628, 19.608], [1.939, 4.69, 19.587], [-3.605, 11.579, 19.613], [-2.219, 7.648, 19.62], [-3.955, 8.146, 19.622], [0.207, 5.185, 19.591], [-6.724, 7.159, 19.608], [-1.179, 9.126, 19.624], [-2.563, 4.203, 19.611], [2.973, 6.171, 19.592], [-0.481, 7.147, 19.595], [-4.637, 10.092, 19.616], [-3.254, 6.164, 19.617], [-1.866, 2.222, 19.591], [0.908, 3.203, 19.601], [-6.024, 5.182, 19.627], [2.633, 7.149, 21.081], [-1.522, 10.109, 21.121], [-0.133, 6.172, 21.077], [1.255, 2.234, 21.108], [-4.3, 9.121, 21.121], [-2.912, 5.186, 21.103], [-4.647, 5.688, 21.121], [-0.476, 2.714, 21.068], [-3.258, 10.592, 21.097], [-1.868, 6.658, 21.085], [0.903, 7.65, 21.092], [2.284, 3.715, 21.093], [-1.176, 4.7, 21.065], [-5.326, 7.634, 21.121], [-3.947, 3.706, 21.098], [1.601, 5.667, 21.083], [0.214, 0.756, 21.093], [-2.566, 8.637, 21.091]]}, "structure_relaxed_in_r2scan": {"lattice_angstrom": [[4.156, 5.901, 0.0], [-8.311, 5.901, 0.0], [1.383, 1.992, 41.292]], "species": ["H", "V", "H", "H", "H", "V", "H", "V", "H", "H", "H", "H", "H", "V", "V", "H", "H", "V", "H", "H", "H", "H", "V", "H", "H", "V", "H", "H", "V", "H", "V", "V", "H", "H", "H", "V", "V", "V", "V", "H", "H", "V", "H", "H", "V", "H", "H", "H", "H", "H", "H", "H", "H", "V", "As", "As", "In", "In", "As", "In", "Al", "As", "Al", "As", "Al", "As", "As", "As", "As", "In", "In", "In", "Al", "Al", "Al", "As", "As", "As", "As", "As", "As", "In", "In", "In", "Al", "As", "Al", "As", "Al", "As", "As", "As", "As", "In", "In", "In", "Al", "As", "Al", "As", "Al", "As", "As", "As", "As", "In", "In", "In", "Al", "As", "Al", "As", "Al", "As", "As", "As", "As", "In", "In", "In", "Al", "As", "Al", "Al", "As", "As", "In", "As", "As", "As", "In", "In", "V", "H", "H", "H", "H", "H", "H", "H", "H", "V", "H", "H", "H", "H", "V", "V", "V", "V", "V", "H", "H", "V", "V", "H", "H", "V", "H", "H", "V", "H", "H", "V", "H", "H", "H", "H", "V", "H", "H", "H", "V", "V", "H", "H", "H", "H", "V", "H", "V", "H", "H", "H", "V", "H", "V", "V", "V", "V", "V", "V", "H", "H", "H", "H", "H", "H", "H", "H", "H", "H", "H", "H", "V", "V", "V", "V", "V", "V", "H", "H", "H", "H", "H", "H", "H", "H", "H", "H", "H", "H", "V", "V", "V", "V", "V", "V", "H", "H", "H", "H", "H", "H", "H", "H", "H", "H", "H", "H"], "cartesian_positions_angstrom": [[-1.892, 5.158, -18.755], [1.945, 7.61, -18.77], [-1.176, 3.199, -18.749], [0.901, 6.125, -18.742], [0.198, 8.095, -18.737], [-3.629, 5.638, -18.743], [1.608, 4.18, -18.737], [-4.974, 9.586, -18.728], [-4.657, 4.15, -18.709], [-2.579, 7.114, -18.698], [-0.462, 1.226, -18.72], [-3.948, 11.075, -18.689], [-3.251, 9.063, -18.673], [0.563, 2.717, -18.712], [-0.841, 6.62, -18.719], [-5.363, 6.154, -18.672], [-6.016, 8.095, -18.673], [-2.228, 10.553, -18.664], [-2.605, 2.757, -17.356], [2.34, 6.565, -17.359], [-3.299, 4.641, -17.268], [-3.973, 6.639, -17.259], [-1.55, 4.199, -17.283], [3.012, 4.675, -17.243], [0.189, 3.72, -17.247], [1.279, 5.145, -17.265], [-0.466, 5.627, -17.248], [-4.651, 8.58, -17.233], [-0.182, 9.052, -17.238], [-1.198, 7.57, -17.182], [-2.921, 8.082, -17.187], [4.052, 6.169, -17.203], [0.898, 1.748, -17.183], [-1.916, 9.581, -17.138], [-6.696, 5.615, -17.122], [-5.688, 7.109, -17.13], [1.937, 7.622, -16.032], [-3.691, 5.624, -15.838], [-4.985, 9.585, -15.812], [-1.279, 3.217, -15.796], [-1.934, 5.115, -15.742], [0.485, 2.792, -15.785], [1.602, 4.227, -15.75], [-4.665, 4.11, -15.807], [-0.802, 6.534, -15.712], [-3.959, 11.089, -15.766], [0.97, 6.117, -15.726], [-3.256, 9.03, -15.725], [-2.572, 7.059, -15.601], [-0.495, 1.226, -15.628], [0.227, 8.091, -15.644], [-6.077, 8.1, -15.635], [-5.402, 6.206, -15.593], [-2.232, 10.528, -15.576], [-0.264, 4.861, -13.606], [-4.252, 4.733, -13.576], [-1.662, 8.292, -13.664], [-2.147, 2.933, -13.569], [-3.859, 10.172, -13.482], [1.928, 3.186, -13.395], [-4.146, 11.759, -11.52], [2.076, 7.204, -11.471], [-4.189, 5.967, -11.437], [-6.284, 7.309, -11.466], [-0.007, 5.849, -11.362], [-2.061, 7.214, -11.314], [-4.172, 10.477, -9.38], [-4.15, 4.568, -9.377], [-0.001, 4.513, -9.303], [-2.082, 2.92, -9.392], [-2.087, 8.904, -9.328], [-6.231, 8.842, -9.326], [-4.169, 11.806, -7.282], [-4.144, 5.894, -7.279], [-0.008, 5.906, -7.263], [2.066, 7.258, -7.28], [-2.08, 7.264, -7.276], [-6.228, 7.232, -7.266], [-4.156, 4.554, -5.194], [-4.156, 10.455, -5.194], [0.0, 4.554, -5.194], [-2.078, 8.852, -5.194], [2.078, 2.951, -5.194], [-2.078, 2.951, -5.194], [-4.156, 5.901, -3.117], [-2.078, 7.249, -3.117], [4.156, 5.901, -3.117], [-6.233, 7.249, -3.117], [0.0, 5.901, -3.117], [2.078, 7.249, -3.117], [-4.156, 4.554, -1.039], [-4.156, 10.455, -1.039], [0.0, 4.554, -1.039], [-2.078, 8.852, -1.039], [2.078, 2.951, -1.039], [-2.078, 2.951, -1.039], [-4.156, 5.901, 1.039], [-2.078, 7.249, 1.039], [4.156, 5.901, 1.039], [-6.233, 7.249, 1.039], [0.0, 5.901, 1.039], [2.078, 7.249, 1.039], [-4.156, 4.554, 3.117], [-4.156, 10.455, 3.117], [0.0, 4.554, 3.117], [-2.078, 8.852, 3.117], [-6.233, 8.852, 3.117], [-2.078, 2.951, 3.117], [-4.156, 5.901, 5.194], [-2.078, 7.249, 5.194], [4.156, 5.901, 5.194], [-6.233, 7.249, 5.194], [0.0, 5.901, 5.194], [2.078, 7.249, 5.194], [-4.158, 4.514, 7.234], [-4.149, 10.47, 7.292], [-0.007, 4.579, 7.298], [-6.239, 8.898, 7.242], [-2.072, 2.953, 7.257], [-2.083, 8.817, 7.306], [-4.161, 5.851, 9.292], [-6.215, 7.219, 9.237], [-4.185, 11.869, 9.354], [0.012, 5.865, 9.437], [2.032, 7.313, 9.388], [-2.08, 7.209, 9.394], [-2.228, 3.185, 11.319], [0.293, 4.283, 11.403], [-4.254, 10.648, 11.499], [-4.42, 4.865, 11.538], [-2.151, 8.844, 11.49], [-5.822, 8.303, 11.585], [1.924, 4.648, 13.494], [2.907, 6.229, 13.511], [-3.932, 8.113, 13.57], [-1.924, 2.223, 13.559], [-6.733, 7.083, 13.524], [-0.501, 7.15, 13.55], [0.901, 3.152, 13.648], [0.199, 5.21, 13.686], [-3.194, 6.138, 13.648], [-4.966, 6.559, 13.64], [-4.666, 10.03, 13.728], [-6.092, 5.135, 13.667], [-2.553, 4.249, 13.671], [-1.284, 9.137, 13.724], [-0.827, 3.708, 13.731], [0.484, 8.718, 13.705], [-3.693, 11.546, 13.759], [-2.224, 7.638, 13.957], [2.621, 7.129, 15.049], [1.613, 5.637, 15.045], [2.237, 3.702, 15.063], [1.231, 2.204, 15.112], [-0.106, 6.191, 15.122], [0.896, 7.673, 15.103], [-5.357, 7.595, 15.107], [-4.341, 9.078, 15.164], [-0.498, 2.701, 15.154], [-4.626, 5.651, 15.174], [-2.88, 5.169, 15.185], [0.181, 0.759, 15.182], [-1.146, 4.697, 15.163], [-1.552, 10.123, 15.21], [-3.97, 3.743, 15.167], [-3.301, 10.567, 15.193], [-1.817, 6.586, 15.285], [-2.61, 8.683, 15.276], [1.925, 4.675, 16.59], [-1.864, 2.217, 16.593], [2.946, 6.176, 16.592], [0.902, 3.184, 16.598], [-4.998, 6.648, 16.646], [0.559, 8.642, 16.631], [0.205, 5.197, 16.61], [-6.736, 7.138, 16.622], [-0.466, 7.153, 16.639], [-4.659, 10.076, 16.634], [-0.821, 3.709, 16.647], [-3.961, 8.124, 16.663], [-3.631, 11.563, 16.669], [-2.55, 4.204, 16.657], [-1.18, 9.128, 16.674], [-3.258, 6.152, 16.662], [-2.215, 7.638, 16.689], [-6.049, 5.185, 16.679], [-0.128, 6.16, 18.106], [-4.317, 9.119, 18.122], [-2.912, 5.179, 18.13], [2.624, 7.144, 18.096], [1.237, 2.226, 18.096], [-1.531, 10.104, 18.14], [-3.269, 10.588, 18.137], [0.898, 7.65, 18.109], [2.262, 3.715, 18.097], [-4.647, 5.679, 18.132], [-1.861, 6.644, 18.142], [-0.491, 2.719, 18.113], [-3.952, 3.702, 18.126], [0.197, 0.752, 18.127], [-2.58, 8.635, 18.143], [-1.174, 4.688, 18.118], [1.601, 5.652, 18.092], [-5.344, 7.63, 18.12], [-0.832, 3.702, 19.598], [-4.997, 6.659, 19.61], [0.552, 8.62, 19.614], [1.937, 4.683, 19.596], [-3.609, 11.572, 19.613], [-2.226, 7.643, 19.61], [-3.961, 8.142, 19.616], [0.207, 5.181, 19.593], [-6.729, 7.156, 19.603], [-1.184, 9.121, 19.624], [-2.567, 4.199, 19.613], [2.97, 6.168, 19.592], [-0.49, 7.145, 19.595], [-4.644, 10.09, 19.616], [-3.266, 6.164, 19.612], [-1.87, 2.22, 19.593], [0.902, 3.2, 19.598], [-6.032, 5.178, 19.627], [2.631, 7.143, 21.079], [-1.534, 10.098, 21.12], [-0.144, 6.164, 21.077], [1.257, 2.226, 21.103], [-4.303, 9.116, 21.115], [-2.93, 5.183, 21.098], [-4.664, 5.686, 21.116], [-0.475, 2.708, 21.068], [-3.263, 10.591, 21.099], [-1.881, 6.652, 21.081], [0.897, 7.641, 21.088], [2.282, 3.718, 21.101], [-1.191, 4.695, 21.068], [-5.326, 7.623, 21.121], [-3.96, 3.696, 21.098], [1.592, 5.667, 21.086], [0.213, 0.755, 21.092], [-2.576, 8.625, 21.092]]}}, {"contact_face": "(100)", "contact_strains_percent": [-0.3, -6.4], "area_angstrom2": 49.0, "formula": "H73Al14As27In12V43", "electron_barrier_eV": 0.19, "hole_barrier_eV": 1.17, "interface_energy_J_per_m2": 1.23, "rough_electron_barriers_at_the_semiconductors_upper_and_lower_faces_from_the_field_in_its_middle_eV": [0.36, 0.01], "k_mesh": [4, 4, 1], "largest_force_eV_per_angstrom": 0.076, "relaxation_settled": true, "thickest_mixed_layer_angstrom": 0.0, "contact_atoms": 116, "contact_atoms_over_3.6_angstrom_from_the_semiconductors": 78, "structure_from_the_learned_potential": {"lattice_angstrom": [[0.0, 5.901, 0.0], [-8.311, 0.0, 0.0], [-0.92, -0.332, 41.864]], "species": ["H", "H", "H", "H", "H", "H", "H", "H", "H", "H", "H", "H", "V", "V", "V", "V", "V", "V", "H", "H", "H", "H", "H", "H", "H", "H", "H", "H", "H", "V", "V", "V", "V", "V", "V", "H", "As", "As", "As", "V", "Al", "Al", "As", "As", "In", "In", "Al", "Al", "As", "As", "As", "As", "In", "In", "Al", "As", "Al", "As", "As", "As", "In", "In", "Al", "As", "Al", "As", "As", "As", "In", "In", "Al", "As", "Al", "As", "As", "As", "In", "In", "Al", "Al", "As", "As", "In", "As", "As", "In", "Al", "Al", "As", "As", "H", "H", "V", "V", "V", "V", "V", "V", "H", "H", "H", "H", "H", "H", "H", "H", "H", "H", "H", "V", "V", "V", "V", "V", "V", "H", "H", "H", "H", "H", "H", "H", "H", "H", "H", "H", "H", "V", "V", "V", "V", "V", "V", "H", "H", "H", "H", "H", "H", "H", "H", "H", "H", "H", "H", "V", "V", "V", "V", "V", "V", "H", "H", "H", "H", "H", "H", "H", "H", "H", "H", "H", "H", "V", "V", "V", "V", "V", "V"], "cartesian_positions_angstrom": [[-7.817, 5.388, -16.749], [-2.25, 2.439, -16.753], [-5.022, 2.443, -16.757], [-5.029, 5.392, -16.753], [-2.235, 5.388, -16.742], [-7.813, 2.439, -16.734], [-6.413, 0.968, -16.674], [-6.415, 3.914, -16.674], [-3.647, 3.923, -16.67], [-3.647, 0.969, -16.667], [-0.879, 3.912, -16.649], [-0.881, 0.96, -16.646], [-6.433, 5.39, -15.638], [-3.63, 5.359, -15.636], [-3.63, 2.486, -15.632], [-6.41, 2.444, -15.628], [-0.891, 2.444, -15.597], [-0.861, 5.38, -15.589], [-3.621, 0.966, -14.612], [-6.438, 0.962, -14.608], [-6.423, 3.918, -14.594], [-0.855, 0.954, -14.549], [-5.005, 5.39, -14.555], [-0.864, 3.901, -14.527], [-5.003, 2.47, -14.528], [-7.797, 2.443, -14.499], [-2.288, 5.36, -14.491], [-2.288, 2.45, -14.482], [-7.79, 5.384, -14.447], [-5.046, 0.957, -13.505], [-4.962, 3.946, -13.5], [-2.345, 3.918, -13.418], [-2.238, 0.915, -13.414], [-7.76, 3.854, -13.385], [-7.776, 1.034, -13.366], [-3.684, 1.059, -12.367], [-6.205, 2.468, -11.923], [-6.393, 5.44, -11.89], [-1.051, 2.423, -11.841], [-3.652, 2.713, -11.824], [-0.81, 5.345, -11.645], [-3.688, 5.322, -11.635], [-4.063, 4.456, -9.355], [-0.151, 4.681, -9.279], [-6.34, 3.117, -9.33], [-1.969, 2.817, -9.273], [-4.161, 5.867, -7.282], [-8.298, 5.937, -7.214], [-6.223, 1.373, -7.357], [-2.086, 1.284, -7.226], [-4.156, 4.554, -5.194], [0.0, 4.554, -5.194], [-6.233, 2.951, -5.194], [-2.078, 2.951, -5.194], [-4.156, 0.0, -3.117], [-6.233, 1.348, -3.117], [0.0, 0.0, -3.117], [-2.078, 1.348, -3.117], [-4.156, 4.554, -1.039], [0.0, 4.554, -1.039], [-6.233, 2.951, -1.039], [-2.078, 2.951, -1.039], [-4.156, 0.0, 1.039], [-6.233, 1.348, 1.039], [0.0, 0.0, 1.039], [-2.078, 1.348, 1.039], [-4.156, 4.554, 3.117], [0.0, 4.554, 3.117], [-6.233, 2.951, 3.117], [-2.078, 2.951, 3.117], [-4.156, 0.0, 5.194], [-6.233, 1.348, 5.194], [0.0, 0.0, 5.194], [-2.078, 1.348, 5.194], [-0.021, 4.532, 7.263], [-4.14, 4.559, 7.275], [-6.225, 2.975, 7.25], [-2.095, 2.922, 7.287], [-0.011, 5.92, 9.292], [-4.147, 5.881, 9.358], [-6.23, 1.294, 9.291], [-2.08, 1.357, 9.42], [-6.368, 2.885, 11.31], [-4.222, 4.445, 11.363], [-8.281, 4.664, 11.388], [-2.022, 3.004, 11.48], [-4.617, 5.22, 13.658], [-7.457, 5.115, 13.715], [-7.128, 2.058, 13.814], [-2.032, 2.063, 13.946], [-4.555, 3.482, 14.305], [-2.876, 5.064, 14.338], [-0.401, 3.49, 15.4], [-0.417, 0.722, 15.402], [-5.961, 3.579, 15.43], [-5.942, 0.601, 15.456], [-3.196, 3.682, 15.474], [-3.196, 0.482, 15.494], [-0.426, 5.057, 16.407], [-3.215, 2.094, 16.453], [-5.934, 2.101, 16.49], [-5.949, 5.042, 16.513], [-0.418, 2.107, 16.523], [-1.792, 3.607, 16.558], [-1.785, 0.622, 16.57], [-7.36, 0.634, 16.576], [-7.358, 3.578, 16.575], [-4.564, 3.591, 16.594], [-4.559, 0.609, 16.598], [-1.814, 5.06, 17.57], [-7.359, 5.057, 17.587], [-4.561, 2.103, 17.609], [-1.834, 2.116, 17.606], [-7.336, 2.108, 17.62], [-4.529, 5.046, 17.622], [-1.807, 0.632, 18.645], [-1.808, 3.59, 18.646], [-7.343, 0.625, 18.646], [-7.342, 3.589, 18.647], [-4.568, 0.627, 18.657], [-4.568, 3.575, 18.663], [-5.961, 5.057, 18.717], [-0.429, 5.062, 18.719], [-0.428, 2.109, 18.723], [-3.162, 5.056, 18.732], [-5.951, 2.106, 18.736], [-3.193, 2.107, 18.746], [-0.42, 0.635, 19.762], [-5.959, 0.629, 19.764], [-3.185, 0.631, 19.772], [-0.42, 3.584, 19.76], [-5.96, 3.584, 19.767], [-3.184, 3.584, 19.776], [-0.415, 2.108, 20.805], [-5.956, 2.105, 20.807], [-3.184, 2.105, 20.814], [-0.416, 5.058, 20.801], [-5.957, 5.057, 20.807], [-3.182, 5.057, 20.81], [-1.798, 0.632, 20.886], [-7.345, 0.633, 20.88], [-4.574, 0.633, 20.886], [-1.797, 3.582, 20.887], [-7.347, 3.583, 20.881], [-4.574, 3.581, 20.887], [-7.346, 5.061, 21.922], [-4.57, 5.06, 21.924], [-1.798, 5.06, 21.924], [-7.345, 2.108, 21.922], [-4.57, 2.108, 21.926], [-1.798, 2.107, 21.926], [-7.344, 0.632, 22.966], [-4.562, 0.632, 22.963], [-1.797, 0.631, 22.966], [-7.345, 3.583, 22.963], [-4.562, 3.583, 22.965], [-1.796, 3.582, 22.964], [-0.415, 5.058, 23.043], [-5.957, 5.062, 23.035], [-3.183, 5.058, 23.041], [-0.414, 2.104, 23.044], [-5.957, 2.109, 23.037], [-3.184, 2.106, 23.042], [-5.955, 3.589, 24.075], [-3.175, 3.586, 24.085], [-0.419, 3.58, 24.086], [-5.951, 0.635, 24.076], [-3.177, 0.631, 24.084], [-0.42, 0.633, 24.094]]}, "structure_relaxed_in_r2scan": {"lattice_angstrom": [[0.0, 5.901, 0.0], [-8.311, 0.0, 0.0], [-0.932, -0.329, 41.892]], "species": ["H", "H", "H", "H", "H", "H", "H", "H", "H", "H", "H", "H", "V", "V", "V", "V", "V", "V", "H", "H", "H", "H", "H", "H", "H", "H", "H", "H", "H", "V", "V", "V", "V", "V", "V", "H", "As", "As", "As", "V", "Al", "Al", "As", "As", "In", "In", "Al", "Al", "As", "As", "As", "As", "In", "In", "Al", "As", "Al", "As", "As", "As", "In", "In", "Al", "As", "Al", "As", "As", "As", "In", "In", "Al", "As", "Al", "As", "As", "As", "In", "In", "Al", "Al", "As", "As", "In", "As", "As", "In", "Al", "Al", "As", "As", "H", "H", "V", "V", "V", "V", "V", "V", "H", "H", "H", "H", "H", "H", "H", "H", "H", "H", "H", "V", "V", "V", "V", "V", "V", "H", "H", "H", "H", "H", "H", "H", "H", "H", "H", "H", "H", "V", "V", "V", "V", "V", "V", "H", "H", "H", "H", "H", "H", "H", "H", "H", "H", "H", "H", "V", "V", "V", "V", "V", "V", "H", "H", "H", "H", "H", "H", "H", "H", "H", "H", "H", "H", "V", "V", "V", "V", "V", "V"], "cartesian_positions_angstrom": [[-7.809, 5.386, -16.735], [-2.244, 2.435, -16.774], [-5.032, 2.44, -16.752], [-5.04, 5.389, -16.758], [-2.223, 5.386, -16.758], [-7.803, 2.436, -16.733], [-6.404, 0.965, -16.658], [-6.408, 3.915, -16.657], [-3.635, 3.915, -16.665], [-3.633, 0.97, -16.679], [-0.876, 3.915, -16.646], [-0.882, 0.948, -16.649], [-6.428, 5.394, -15.624], [-3.63, 5.375, -15.68], [-3.626, 2.465, -15.663], [-6.417, 2.441, -15.622], [-0.881, 2.428, -15.634], [-0.857, 5.382, -15.588], [-3.614, 0.959, -14.647], [-6.439, 0.974, -14.584], [-6.424, 3.924, -14.591], [-0.852, 0.967, -14.533], [-4.986, 5.401, -14.551], [-0.853, 3.885, -14.527], [-4.996, 2.484, -14.541], [-7.806, 2.438, -14.49], [-2.294, 5.357, -14.494], [-2.278, 2.443, -14.506], [-7.792, 5.402, -14.414], [-5.01, 0.974, -13.533], [-4.983, 3.964, -13.529], [-2.326, 3.906, -13.445], [-2.276, 0.909, -13.432], [-7.753, 3.86, -13.427], [-7.768, 1.047, -13.376], [-3.686, 0.988, -12.351], [-6.174, 2.467, -11.933], [-6.417, 5.435, -11.892], [-1.06, 2.396, -11.819], [-3.642, 2.672, -11.89], [-0.805, 5.347, -11.646], [-3.672, 5.278, -11.628], [-4.11, 4.487, -9.332], [-0.169, 4.702, -9.277], [-6.366, 3.119, -9.357], [-2.006, 2.867, -9.272], [-4.151, 5.878, -7.274], [-8.304, 5.952, -7.219], [-6.219, 1.382, -7.352], [-2.09, 1.307, -7.225], [-4.156, 4.554, -5.194], [0.0, 4.554, -5.194], [-6.233, 2.951, -5.194], [-2.078, 2.951, -5.194], [-4.156, 0.0, -3.117], [-6.233, 1.348, -3.117], [0.0, 0.0, -3.117], [-2.078, 1.348, -3.117], [-4.156, 4.554, -1.039], [0.0, 4.554, -1.039], [-6.233, 2.951, -1.039], [-2.078, 2.951, -1.039], [-4.156, 0.0, 1.039], [-6.233, 1.348, 1.039], [0.0, 0.0, 1.039], [-2.078, 1.348, 1.039], [-4.156, 4.554, 3.117], [0.0, 4.554, 3.117], [-6.233, 2.951, 3.117], [-2.078, 2.951, 3.117], [-4.156, 0.0, 5.194], [-6.233, 1.348, 5.194], [0.0, 0.0, 5.194], [-2.078, 1.348, 5.194], [-0.022, 4.524, 7.246], [-4.139, 4.548, 7.257], [-6.226, 2.967, 7.271], [-2.092, 2.914, 7.304], [-0.003, 5.896, 9.295], [-4.145, 5.867, 9.348], [-6.228, 1.283, 9.288], [-2.076, 1.343, 9.414], [-6.383, 2.872, 11.324], [-4.224, 4.42, 11.325], [-8.292, 4.654, 11.387], [-2.019, 2.978, 11.502], [-4.628, 5.238, 13.598], [-7.499, 5.128, 13.718], [-7.047, 2.061, 13.839], [-2.049, 2.08, 13.956], [-4.564, 3.495, 14.234], [-2.917, 5.062, 14.313], [-0.41, 3.469, 15.435], [-0.416, 0.77, 15.442], [-5.887, 3.612, 15.45], [-5.85, 0.603, 15.464], [-3.245, 3.686, 15.474], [-3.246, 0.503, 15.468], [-0.428, 5.069, 16.376], [-3.217, 2.104, 16.45], [-5.91, 2.114, 16.473], [-5.946, 5.058, 16.504], [-0.409, 2.122, 16.54], [-1.819, 3.608, 16.54], [-1.817, 0.624, 16.543], [-7.327, 0.65, 16.549], [-7.329, 3.583, 16.553], [-4.557, 3.619, 16.647], [-4.535, 0.599, 16.659], [-1.81, 5.066, 17.564], [-7.357, 5.068, 17.589], [-4.57, 2.112, 17.645], [-1.82, 2.118, 17.62], [-7.318, 2.118, 17.632], [-4.546, 5.055, 17.695], [-1.812, 0.633, 18.624], [-1.812, 3.599, 18.625], [-7.334, 0.634, 18.632], [-7.334, 3.6, 18.631], [-4.567, 0.644, 18.674], [-4.568, 3.574, 18.677], [-5.98, 5.063, 18.74], [-0.431, 5.067, 18.699], [-0.417, 2.114, 18.712], [-3.145, 5.062, 18.747], [-5.951, 2.111, 18.755], [-3.186, 2.11, 18.755], [-0.418, 0.636, 19.73], [-5.958, 0.636, 19.773], [-3.183, 0.638, 19.784], [-0.419, 3.594, 19.729], [-5.958, 3.585, 19.774], [-3.183, 3.582, 19.787], [-0.416, 2.113, 20.792], [-5.957, 2.11, 20.814], [-3.185, 2.11, 20.823], [-0.417, 5.064, 20.791], [-5.96, 5.061, 20.814], [-3.183, 5.061, 20.821], [-1.787, 0.634, 20.888], [-7.355, 0.634, 20.881], [-4.572, 0.634, 20.899], [-1.787, 3.585, 20.889], [-7.356, 3.584, 20.881], [-4.573, 3.583, 20.9], [-7.349, 5.058, 21.931], [-4.572, 5.06, 21.941], [-1.794, 5.06, 21.938], [-7.345, 2.106, 21.935], [-4.572, 2.108, 21.936], [-1.797, 2.108, 21.941], [-7.352, 0.632, 22.986], [-4.574, 0.635, 22.97], [-1.79, 0.632, 22.979], [-7.348, 3.582, 22.987], [-4.572, 3.582, 22.977], [-1.795, 3.584, 22.979], [-0.416, 5.058, 23.078], [-5.964, 5.058, 23.06], [-3.181, 5.056, 23.055], [-0.414, 2.106, 23.074], [-5.958, 2.109, 23.06], [-3.187, 2.109, 23.055], [-5.955, 3.581, 24.106], [-3.182, 3.585, 24.091], [-0.422, 3.576, 24.124], [-5.954, 0.634, 24.095], [-3.185, 0.629, 24.077], [-0.422, 0.638, 24.132]]}}], "notes_on_the_results": {"notes": ["at electron barriers under 0.08 eV the Fermi level is inside r²SCAN's own conduction band, whose electrons may hold the barrier up", "the search could add or remove atoms at the chemical potentials given, as if from a reservoir, and the interface energy includes what that gained; had the two crystals been their only source, with pure elements left over or the alloy's proportions shifted, the same cells would give 1.52 J/m², or less if those elements reacted in turn"]}, "run_times": ["structure search with the learned potential PET-MAD, 4 runs (160 to 240 atoms): 978 to 1,663 s each on 16 vCPUs (AMD EPYC).", "r²SCAN relaxation in our DFT code, 4 runs (160 to 240 atoms): 338 to 1,381 s each on 16 vCPUs (AMD EPYC, Intel Xeon).", "r²SCAN single point in our DFT code (233 atoms): 995 s on 16 vCPUs (AMD EPYC).", "r²SCAN single point in our DFT code, 2 runs (160 to 169 atoms): 102 to 144 s each on 16 vCPUs (AMD EPYC).", "r²SCAN single point in our DFT code (240 atoms): 206 s on 60 vCPUs (Intel Xeon)."]}